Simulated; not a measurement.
{"formula": "C7H3NO4Pb", "space_group": "P2_1/c", "property": "band gap under pressure", "method": {"name": "r²SCAN+rVV10, from cells of slightly less and more volume with the shape and atoms relaxed, at 0 K", "program": "dft", "known_error": "In our tests of r²SCAN on nine mostly stiff crystals without moments, the gap's dE/d ln V was on average 1.0 eV from the measured one and its dE/dP 7 meV per GPa, though a soft crystal's error per GPa can be many times that."}, "notes": ["Its molecules, chains or layers are only weakly bound to one another, so the modulus, and any slope per GPa, is rough.", "The slopes leave out spin–orbit coupling, which can change them.", "The remaining notes are on the crystal's structure and ground state.", "The gap in r²SCAN+rVV10 is typically 20 to 30% too narrow, by our tests."], "caution": "Some of these results are doubtful; see the notes after them.", "values": {"gap_slope_with_pressure_meV_per_GPa": null, "gap_slope_with_log_volume_eV": null, "least_direct_gap_slope_with_log_volume_eV": null, "hydrostatic_bulk_modulus_GPa": 21.8}, "structure": {"cell": {"a": 11.535, "b": 4.436, "c": 14.106, "beta": 89.76}, "sites": [["Pb", "4e", 0.1066, 0.0257, 0.3588], ["C", "4e", 0.1123, 0.1556, 0.1237], ["C", "4e", 0.2223, 0.5241, 0.6326], ["C", "4e", 0.2716, 0.0666, 0.9603], ["C", "4e", 0.2986, 0.5583, 0.5565], ["C", "4e", 0.3398, 0.6975, 0.2312], ["C", "4e", 0.4002, 0.7204, 0.571], ["C", "4e", 0.4213, 0.6563, 0.1595], ["O", "4e", 0.0349, 0.1086, 0.1869], ["O", "4e", 0.1015, 0.1579, 0.5582], ["O", "4e", 0.1923, 0.5665, 0.4136], ["O", "4e", 0.3254, 0.21, 0.4303], ["N", "4e", 0.2426, 0.6451, 0.718], ["H", "4e", 0.3518, 0.6008, 0.301], ["H", "4e", 0.462, 0.7479, 0.014], ["H", "4e", 0.5002, 0.5316, 0.1727]], "relaxed_in": "r²SCAN+rVV10", "starting_structure": "a measured one from the Crystallography Open Database"}, "ground_state": {"method": "r²SCAN+rVV10", "program": "dft", "energy_above_hull_meV_per_atom": 205, "band_gap_eV": 3.09, "band_gap_with_spin_orbit_eV": 3.07, "magnetic_order": "none"}, "notes_on_the_results": {"notes": ["With 2% less and more volume (steps of 0.02 in ln V), and the shape and atoms relaxed, the pressure changes by +0.48 and −0.39 GPa, which is a bulk modulus of 21.8 GPa. Each 1% of volume changes a by 0.03%, b by 0.90% and c by 0.07%, and the angles too.", "The r²SCAN+rVV10 gap changes by −40 meV when squeezed and by +29 meV when stretched. Those make no single slope. The squeezed side alone gives a dE/d ln V of 2.00 eV and the stretched side 1.46, and neither counts as a result.", "The least direct gap changes by −22 meV when squeezed and by +4 meV when stretched. Those make no single slope. The squeezed side alone gives a dE/d ln V of 1.10 eV and the stretched side 0.20, and neither counts as a result."]}, "run_times": {"this_property": ["r²SCAN+rVV10 relaxation in a fixed cell, 9 runs (64 atoms, 56 k-points): from 14 s (1 step) to 2.6 min (9 steps) on 16 vCPUs, summing to 9.0 min.", "r²SCAN+rVV10 single point with band energies, 3 runs (64 atoms, 12 k-points, bands at 45 k-points): 18 to 41 s each on 16 vCPUs, summing to 78 s.", "Together these used 2.7 vCPU-hours."]}}